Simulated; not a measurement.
{"formula": "C12H16Cl2N4O5", "space_group": "P-1", "property": "band gap", "method": {"name": "HSE06, without phonons or spin–orbit coupling, but for the values that name the coupling", "program": "dft", "known_error": ""}, "notes": ["Coordinates of k are in the reciprocal axes of the conventional cell."], "values": {"band_gap_eV": 3.64, "gap_type": "indirect, but nearly direct", "valence_top_at": "zone-boundary point k = (0, 0, 0.5)", "conduction_bottom_at": "Γ", "least_direct_gap_eV": 3.67, "least_direct_gap_at": "zone-boundary point k = (0, 0, 0.5)", "band_gap_with_spin_orbit_eV": 3.64}, "structure": {"cell": {"a": 7.744, "b": 9.028, "c": 10.946, "alpha": 80.75, "beta": 80.99, "gamma": 83.11}, "sites": [["C", "2i", 0.0215, 0.2498, 0.3028], ["C", "2i", 0.0211, 0.713, 0.8182], ["C", "2i", 0.0703, 0.6702, 0.6074], ["C", "2i", 0.1499, 0.5985, 0.8487], ["C", "2i", 0.1575, 0.1085, 0.7258], ["C", "2i", 0.1866, 0.0702, 0.8499], ["C", "2i", 0.1923, 0.5604, 0.9775], ["C", "2i", 0.241, 0.5168, 0.7531], ["C", "2i", 0.2479, 0.0226, 0.6399], ["C", "2i", 0.3061, 0.951, 0.8864], ["C", "2i", 0.3369, 0.9091, 0.0176], ["C", "2i", 0.4023, 0.8672, 0.7939], ["H", "2i", 0.0485, 0.2254, 0.109], ["H", "2i", 0.0491, 0.6892, 0.5106], ["H", "2i", 0.0661, 0.203, 0.697], ["H", "2i", 0.1224, 0.1604, 0.3261], ["H", "2i", 0.1145, 0.135, 0.9199], ["H", "2i", 0.1449, 0.6241, 0.1408], ["H", "2i", 0.2243, 0.6929, 0.2999], ["H", "2i", 0.2313, 0.5181, 0.3228], ["H", "2i", 0.2338, 0.0398, 0.5417], ["H", "2i", 0.2631, 0.9523, 0.1835], ["H", "2i", 0.2619, 0.5004, 0.5665], ["H", "2i", 0.3988, 0.3671, 0.8548], ["H", "2i", 0.4243, 0.3503, 0.6959], ["H", "2i", 0.4171, 0.3013, 0.2565], ["H", "2i", 0.4312, 0.8443, 0.6084], ["H", "2i", 0.4479, 0.279, 0.0966], ["O", "2i", 0.109, 0.6537, 0.0537], ["O", "2i", 0.168, 0.608, 0.2817], ["O", "2i", 0.2331, 0.9889, 0.0965], ["O", "2i", 0.2935, 0.452, 0.0107], ["O", "2i", 0.4486, 0.8093, 0.0508], ["N", "2i", 0.1969, 0.5605, 0.6363], ["N", "2i", 0.3649, 0.4036, 0.7685], ["N", "2i", 0.3636, 0.906, 0.675], ["N", "2i", 0.4773, 0.2466, 0.1845], ["Cl", "2i", 0.3072, 0.8786, 0.3575], ["Cl", "2i", 0.3642, 0.3481, 0.4496]], "relaxed_in": "r²SCAN+rVV10", "starting_structure": "a measured one from the Crystallography Open Database"}, "ground_state": {"method": "r²SCAN+rVV10", "program": "dft", "energy_above_hull_meV_per_atom": 156, "band_gap_eV": 2.86, "magnetic_order": "none"}, "notes_on_the_results": {"notes": ["At their nearest, the two edges' k-points lie 0.29 Å⁻¹ apart.", "Spin–orbit coupling doesn't change the gap in r²SCAN on this structure, and so is taken not to change HSE06's."]}, "run_times": {"this_property": ["HSE06 single point with band energies (78 atoms, 12 k-points, bands at 6 k-points): 89 s on 32 vCPUs (Intel Xeon).", "r²SCAN single point, 2 runs (78 atoms): 14 s (18 k-points) and 47 s (60 k-points) on 16 vCPUs (Intel Xeon).", "r²SCAN single point with band energies, 4 runs (78 atoms, 18 k-points): from 13 s (bands at 16 k-points) to 86 s (bands at 65 k-points) on 16 vCPUs, summing to 2.4 min.", "r²SCAN+SOC single point with band energies (78 atoms, 18 k-points, with a search for the band edges over many further k-points): 60 s on 16 vCPUs (Intel Xeon).", "Together these used 2.0 vCPU-hours.", "Of these, the runs added for a study of the band edges with spin–orbit coupling (methods run: r²SCAN, r²SCAN+SOC) used 70 vCPU-minutes.", "A calculation may also rest on runs that weren't added for it."]}}